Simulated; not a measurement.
{"formula": "PrScO3", "space_group": "Pnma", "property": "an insulator's quasiparticle gap, as photoemission measures it", "method": {"name": "a repeat of G₀W₀, starting from the crystal as relaxed in r²SCAN", "program": "Our DFT code for the ground state", "settings": {"start": "r²SCAN"}, "as_run": ["VASP couldn't repeat G₀W₀ from r²SCAN. VASP has no PAW file for GW of Pr."], "the_first_calculation_in_general": "One step of many-body perturbation theory corrects a starting functional's band edges for screened exchange and correlation. Excitons, phonons and spin–orbit coupling, which usually lower absorption edges, are left out. Started from r²SCAN it averaged 0.1 eV above 24 simple solids' measured gaps, and started from HSE06 0.3, scattering by 0.2. From r²SCAN, shallow filled d levels left gaps too narrow, by 1.4 eV in CuCl and 0.5 in ZnO, probably partly because our basis is incomplete. Our DFT code calculates the quasiparticle levels. Our own scripts extrapolate them in plane waves and k-points, interpolate the corrections onto the crystal's denser bands, and for heavy atoms may estimate spin–orbit coupling from its effect in r²SCAN.", "caveats": ["Our PAW files hold the 4f electrons of Pr in the core, as those of a trivalent ion, so its 4f moments and levels are left out unless a method treats that shell by name."]}, "values": {}, "structure": {"cell": {"a": 5.812, "b": 8.054, "c": 5.618}, "sites": [["Pr", "4c", 0.0536, 0.25, 0.4855], ["Sc", "4a", 0, 0, 0], ["O", "4c", 0.4638, 0.25, 0.603], ["O", "8d", 0.2023, 0.5548, 0.7017]], "relaxed_in": "r²SCAN", "starting_structure": "a measured one from the Crystallography Open Database"}, "notes_on_the_results": {"notes": ["VASP couldn't repeat G₀W₀ from r²SCAN. VASP has no PAW file for GW of Pr."]}}